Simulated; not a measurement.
{"formula": "CeAu4Cd2", "space_group": "I4/mmm", "property": "Bader charges", "method": {"name": "r²SCAN, with Bader's analysis of the density", "program": "our DFT code", "known_error": "In our tests on over 100 crystals, our DFT code's and VASP's mean charges of an element differed by 0.01 e in the median, and by about 0.3 e at most, in perchlorates, where our DFT code's match a calculation with all the electrons."}, "notes": ["A Bader charge is not an oxidation state: in a salt it's usually smaller, and in an alloy it also counts how the atoms share the space.", "Our own script averages the atoms' charges, and gives any maximum of the density on a bond between two like atoms of a non-metal or metalloid to those atoms.", "Electrons between the atoms, as in an electride, count as an atom's unless the density has a maximum there.", "The values leave out spin–orbit coupling.", "The remaining notes are on the crystal's structure and ground state.", "r²SCAN leaves the 4f electron of trivalent Ce at the Fermi level, which can make an insulator a metal. A partly filled 4f shell has several states in r²SCAN, and a calculation can end in one that is up to 0.1 eV per atom above the lowest.", "r²SCAN can give a metal moments that are too large, or that the real one lacks, and can choose the wrong order."], "values": {"mean_charges_e": {"Ce": 1.7, "Au": -0.66, "Cd": 0.48}, "mean_basin_volumes_Å3": {"Ce": 20.5, "Au": 22.5, "Cd": 16.5}}, "structure": {"cell": {"a": 7.178, "c": 5.58}, "sites": [["Ce", "2a", 0, 0, 0], ["Au", "8h", 0.3043, 0.3043, 0], ["Cd", "4d", 0, 0.5, 0.25]], "relaxed_in": "r²SCAN", "starting_structure": "a calculated one from the Open Quantum Materials Database"}, "ground_state": {"method": "r²SCAN", "program": "our DFT code", "energy_above_hull_meV_per_atom": 0, "magnetic_order": "antiferromagnetic"}, "run_times": {"this_property": ["Our DFT code, r²SCAN single point with Bader charges, with its SCF unconverged (14 atoms, 324 k-points, spin-polarised): 8.6 min on 16 vCPUs (AMD EPYC).", "Our DFT code, r²SCAN single point with Bader charges (14 atoms, 324 k-points, spin-polarised): 17 min on 32 vCPUs (AMD EPYC).", "Together these used 11 vCPU-hours."]}}